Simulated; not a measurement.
{"formula": "In2USnTe4", "space_group": "P2/m", "property": "magnetic ground state among collinear orders", "method": {"name": "r²SCAN+rVV10", "program": "dft", "known_error": "On compounds of Ce, Yb and the actinides in our tests, it told rightly whether a magnet has a net moment or is an antiferromagnet in 29 of 41, and gave moments to 30 of 43 that have no magnetic order. Its competing phases and elements may have used any of our builds. Put on one zero, their energies agreed within 0.13 meV per atom in nine of ten, but about one magnetic run in fifty ended in another state."}, "notes": ["The moments are spins alone, and a site's is that within a sphere whose radius is about 0.4 of its atom's shortest bond.", "A label such as Te1 counts that element's sites, in the structure's order.", "The values with spin–orbit coupling rest on a further run, with no atom moved and the spins started along c. All the others leave it out. A small change in an actinide's spin doesn't show that the coupling matters little.", "A partly filled 5f shell has several states in r²SCAN, and a calculation can end in one that is up to 0.1 eV per atom above the lowest, with another gap and another ranking of the magnetic orders. In our tests, r²SCAN's volumes for metals with moments on uranium ran from 4% too small to 7% too large.", "The moments on uranium are the spins alone, without the orbital moment, which opposes the spin and is usually as large or larger. The real moments on uranium, and their order, may be quite different, and in many such metals they vanish.", "DFT can miss strong correlation in the 5f bands of uranium, so the real states at the Fermi level may be quite different.", "r²SCAN+rVV10 can give a metal moments that are too large, or that the real one lacks, and can choose the wrong order."], "caution": "Some of these results are doubtful; see the notes after them.", "structure": {"cell": {"a": 7.815, "b": 4.386, "c": 8.128, "beta": 107.79}, "sites": [["In", "1a", 0, 0, 0], ["In", "1e", 0.5, 0.5, 0], ["U", "1f", 0, 0.5, 0.5], ["Sn", "1g", 0.5, 0, 0.5], ["Te", "2m", 0.2364, 0, 0.7322], ["Te", "2n", 0.2455, 0.5, 0.262]], "relaxed_in": "r²SCAN+rVV10", "starting_structure": "a calculated one from the Alexandria database"}, "values": {"magnetic_order": "antiferromagnetic", "kind_of_order_is_decided_in_this_method": true, "net_moment_μB_per_formula_unit": 0.0, "site_moments_μB": {"U": [2.5, -2.5], "Te1": [0.06, -0.06], "Te2": [0.05, -0.05]}, "with_spin_orbit": {"sizes_of_spin_moments_μB": {"U": 2.31}}, "without_it_on_the_same_k_points": {"sizes_of_spin_moments_μB": {"U": 2.49}}, "list_of_orders": [{"order": "the ground state's order (spins opposed in none of the U–U pairs at 4.40 Å, all at 7.83 Å and all at 8.10 Å)", "energy_meV_per_magnetic_atom": -5.3}, {"order": "spins opposed in none of the U–U pairs at 4.40 Å, half at 7.83 Å and all at 8.10 Å", "energy_meV_per_magnetic_atom": -3.4}, {"order": "spins opposed in none of the U–U pairs at 4.40 Å, all at 7.83 Å and half at 8.10 Å", "energy_meV_per_magnetic_atom": -3.1}, {"order": "parallel spins", "energy_meV_per_magnetic_atom": 0}, {"order": "spins opposed in all of the U–U pairs at 4.40 Å, none at 7.83 Å and none at 8.10 Å", "energy_meV_per_magnetic_atom": 17.3}]}, "ground_state": {"method": "r²SCAN+rVV10", "program": "dft", "energy_above_hull_meV_per_atom": 99}, "notes_on_the_results": {"notes": ["By their coarse meshes of k-points, the list's energies can be several meV off.", "Spins are parallel out to 4.39 Å, and opposed in all of the U–U pairs at 7.82 Å and in all at 8.13 Å. The spins form alternating (1 0 −1) layers, 6.4 Å apart.", "This is the lowest state found from 11 collinear starts. The list's distances and energies, per U, are from rougher runs with fewer k-points, on the structure relaxed from parallel spins. With the two compared states relaxed and with the full k-points, this state lies 6.3 meV per U below parallel spins. The list leaves out further states, from +3.4 up."]}}